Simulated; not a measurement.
{"formula": "Zr5TiIr6", "space_group": "C2/m", "property": "Mössbauer parameters", "of": {"nucleus": "193Ir"}, "method": {"name": "r²SCAN", "program": "dft", "known_error": "These runs use's own PAW data, which differ from the ground state's."}, "notes": ["Spin–orbit coupling is left out, which can move the gradients at and beside Ir. In our tests it moved some heavy elements' by next to nothing, and Bi's in Bi₂Se₃ by over half."], "structure": {"cell": {"a": 15.381, "b": 4.389, "c": 6.446, "beta": 102.08}, "sites": [["Zr", "2a", 0, 0, 0], ["Zr", "4i", 0.3261, 0, 0.4133], ["Zr", "4i", 0.3245, 0, 0.912], ["Ti", "2c", 0, 0, 0.5], ["Ir", "4i", 0.1413, 0, 0.3257], ["Ir", "4i", 0.1418, 0, 0.8159], ["Ir", "4i", 0.4998, 0, 0.2645]], "relaxed_in": "r²SCAN", "starting_structure": "a guess, made by putting other elements into another crystal's structure, and relaxing or resizing it with learned potentials"}, "values": {"sites": {"Ir1": {"isomer_shift_mm_per_s": 2.02, "quadrupole_splitting_mm_per_s": 2.93, "Vzz_1e21_V_per_m2": 18.9, "asymmetry": 0.18, "Vzz_axis": "along c"}, "Ir2": {"isomer_shift_mm_per_s": 2.06, "quadrupole_splitting_mm_per_s": 2.86, "Vzz_1e21_V_per_m2": 18.4, "asymmetry": 0.21, "Vzz_axis": "at 58° to its shortest bond (to Ti)"}, "Ir3": {"isomer_shift_mm_per_s": 0.79, "quadrupole_splitting_mm_per_s": -2.8, "Vzz_1e21_V_per_m2": -17.6, "asymmetry": 0.43, "Vzz_axis": "at 90° to its shortest bond (to Ti)"}}, "mean_isomer_shift_mm_per_s": 1.62}, "ground_state": {"method": "r²SCAN", "program": "dft", "energy_above_hull_meV_per_atom": 4, "magnetic_order": "none"}, "notes_on_the_results": {"notes": ["The parameters are for atoms at rest. Velocities are for the γ ray of 73 keV. The splitting has the sign of eQVzz, for the ground level's tabulated quadrupole moment Q of +751 mb (Stone, IAEA, INDC(NDS)-0833, 2021). A site's number counts its element's sites in the structure's order.", "By Löwdin's projections in the DFT code, Ir1's d orbitals hold 8.02 electrons, and dxy + dx²−y² − (dxz + dyz)/2 − dz² is +0.01, with z along the axis of Vzz; Ir2's d orbitals hold 8.02 electrons, and dxy + dx²−y² − (dxz + dyz)/2 − dz² is 0.00, with z along the axis of Vzz; Ir3's d orbitals hold 8.03 electrons, and dxy + dx²−y² − (dxz + dyz)/2 − dz² is −0.07, with z along the axis of Vzz. These counts move charge from anions to cations, so they compare only between sites with like neighbours, and to about 0.03 electron. A positive imbalance makes Vzz more positive, but uneven p orbitals, which aren't counted, often outweigh it.", "The isomer shift is against Ir metal, from the density at the nucleus by a straight line that is fitted to the measured shifts of 7 sites. So few sites make the known error itself unsure, and five of them are complex ions, which we calculated in salts of our own choice."]}, "run_times": {"this_property": ["r²SCAN single point with electric field gradients (12 atoms, 1,024 k-points): 43 s on 16 vCPUs (Intel Xeon).", "r²SCAN single point with electric field gradients on a coarser k-mesh as a check (12 atoms, 540 k-points): 87 s on 4 vCPUs (Intel Xeon).", "r²SCAN single point (12 atoms, 540 k-points): 30 s on 16 vCPUs (AMD EPYC).", "Together these used 25 vCPU-minutes."]}}